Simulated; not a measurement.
{"formula": "SiP", "space_group": "Cmc2_1", "property": "relaxed structure and ground state", "method": {"name": "r²SCAN+D4", "program": "dft", "in_general": "The crystal is relaxed with density functional theory in a plane-wave PAW code, using r²SCAN+D4, with spin. That is r²SCAN, a meta-GGA functional, with the D4 correction for dispersion forces. DFT starts from a learned potential's guess (PET-MAD or PET-OMat) where that lies near the starting structure, and from the starting structure too where the guess goes far. A few collinear magnetic orders are tried wherever a moment survives, and the relaxation keeps the starting symmetry unless such an order lowers it. All this is at 0 K, for perfectly ordered crystals, without zero-point energy, spin–orbit coupling or a Hubbard U. D4 adds an attraction between pairs of atoms, whose strength goes by their elements, their numbers of neighbours and their estimated charges, and a term for triples. For many elements the pairs' strength can change abruptly with the number of neighbours, which put steps of up to 40 meV per atom in the energies of their measured crystals as we scaled the cells. Such steps turned up with Be, Na, Mg, K, Ca, Cr, Mn, Fe, Co, Ni, Rb, Sr, Tc, Ru, Pd, In, Sn, Cs, Ba, Eu, Re, Os, Tl and Pb, though seldom with some of them. Smaller ones, of up to about 7 meV per atom, also turned up with some of the other elements, most often Mo and W."}, "structure": {"cell": {"a": 3.514, "b": 20.482, "c": 13.855}, "sites": [["Si", "4a", 0, 0.0599, 0], ["Si", "4a", 0, 0.1708, 0.0415], ["Si", "4a", 0, 0.202, 0.6127], ["Si", "4a", 0, 0.205, 0.4441], ["Si", "4a", 0, 0.4326, 0.9291], ["Si", "4a", 0, 0.4356, 0.0978], ["P", "4a", 0, 0.0004, 0.6396], ["P", "4a", 0, 0.1138, 0.3526], ["P", "4a", 0, 0.2312, 0.9022], ["P", "4a", 0, 0.3105, 0.6418], ["P", "4a", 0, 0.3444, 0.1891], ["P", "4a", 0, 0.4589, 0.3996]], "relaxed_in": "r²SCAN+D4", "starting_structure": "a measured one from the Crystallography Open Database", "before_relaxation": {"space_group": "Cmc2_1", "cell": {"a": 3.526, "b": 20.563, "c": 13.666}, "sites": [["Si", "4a", 0, 0.06, 0], ["Si", "4a", 0, 0.1707, 0.0422], ["Si", "4a", 0, 0.2019, 0.6147], ["Si", "4a", 0, 0.2048, 0.443], ["Si", "4a", 0, 0.4326, 0.9279], ["Si", "4a", 0, 0.4358, 0.0994], ["P", "4a", 0, 0.0003, 0.6423], ["P", "4a", 0, 0.1138, 0.3497], ["P", "4a", 0, 0.231, 0.9001], ["P", "4a", 0, 0.3104, 0.6447], ["P", "4a", 0, 0.3445, 0.1928], ["P", "4a", 0, 0.4588, 0.3975]]}}, "values": {"volume_Å3_per_atom": 20.77, "density_g_per_cm3": 2.36, "formation_energy_eV_per_atom": -0.175, "band_gap_eV": 1.46, "least_direct_gap_eV": 1.59, "magnetic_order": "none"}, "measured": ["Measured at an unlisted temperature: a = 3.526 Å, b = 20.563 Å and c = 13.666 Å (Li et al., CrystEngComm, 2017; COD 7229436). The relaxed volume is 0.6% larger. In the measured cell, the relaxed fractional coordinates put every atom within 0.05 Å of its measured place."], "notes_on_the_results": {"notes": ["Relaxed SiP: space group Cmc2_1, 24 atoms in the primitive cell, 20.77 Å³ per atom, 2.36 g/cm³", "Neighbours: Si1, Si2, Si3, Si4, Si5 and Si6 have 3 P at 2.26 to 2.30 Å and 1 Si at 2.34 Å [SiP₃, with angles of 101 to 115°]. P1, P2, P3, P4, P5 and P6 have 3 Si at 2.26 to 2.30 Å.", "The strongest bonds, judged by their lengths, form layers, and the shortest contact between those is P–P at 3.74 Å.", "Formation energy: −0.175 eV per atom, from Si (space group Fd-3m) and black P (space group Cmce; measured enthalpies usually start from red P or else from white P, which lies higher).", "Magnetism: no moments survive from a start with parallel spins.", "Band gap (r²SCAN+D4): 1.46 eV, indirect, from a point near k = (0.07, 0.11, 0) to a point near k = (0.36, 0.93, 0). The least direct gap is 1.59 eV, at a point near k = (0, 0.28, 0). Here k is in the reciprocal axes of the conventional cell."]}, "run_times": {"this_calculation": ["r²SCAN+D4 single point (24 atoms, 20 k-points, spin-polarised): 95 s on 4 vCPUs (Intel Xeon).", "r²SCAN+D4 relaxation, 2 runs (24 atoms): 22 s (135 k-points, 2 steps) and 41 s (20 k-points, 8 steps) on 16 vCPUs (AMD EPYC).", "r²SCAN+D4 single point with band energies, 3 runs (24 atoms, 20 k-points): from 14 s (bands at 15 k-points) to 26 s (bands at 67 k-points) on 16 vCPUs (AMD EPYC), summing to 60 s.", "Together these used 39 vCPU-minutes."]}}